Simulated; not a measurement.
{"step": "Ru(dmbd)(CO)3* → Ru(CH3C(CH)C(CH2)CH3)(CO)3* + H*", "abbreviations": {"dmbd": "2,3-dimethylbutadiene, C6H10"}, "face": "Ru(10-11)", "about": "Part of a network of reactions for the thermal atomic layer deposition of Ru on itself. The slab was cut from the crystal at rev-vdW-DF2's lattice (a = 2.711, c = 4.276 Å), and is 6.5 Å thick, with its lowest 50% of atoms held. In rev-vdW-DF2 its surface energy is 10% above that of the lowest face that was tried, (0001). In rev-vdW-DF2's tests of this slab with Cl, CO and an adatom, a finer k-mesh than the energies' moved an energy of adsorption by up to 0.02 eV (1.0%), a wider cell (where the site was the same) by 0.008 eV (0.4%), and more held layers by 0.09 eV (4.8%), where the percentages are of those energies' mean size.", "method": "Plane-wave PAW DFT in our DFT code. rev-vdW-DF2 made the structures and vibrations, from starts that learned potentials proposed, and r²SCAN+rVV10, optB88-vdW and RPBE are single points on those structures. optB88-vdW is close kin to rev-vdW-DF2, so their agreement shows little, and RPBE has no dispersion, so it binds large fragments too weakly. A star marks what is adsorbed. Each fragment is alone in its cell on a clean face, where a film that grows is crowded and rough. Energies are electronic, with no zero-point energy unless they say so. The slab is Ru96, with its lowest 48 atoms held, in a cell of 1.59 nm² by 25 Å, with a dipole correction. Its k-mesh is 2×2 shifted for structures and 2×2 shifted for energies, which are extrapolated from a Gaussian smearing of 0.2 eV. Each energy had a search for lower electronic states. rev-vdW-DF2's also tested for a magnet, and the other methods have spin only where it found one. Wavenumbers are with the slab held still, so by the reduced mass the stretch of a bond to one of its atoms is too low, by up to about half where that atom is much the lighter. Reactants and products are each at their lowest found, and apart, from runs that aren't among those timed here. For a metal complex that any cycle doses, a whole silane, H2, O2, O3 and N2O, that is only among the forms in which it lands from the gas. Free molecules and solids were relaxed in rev-vdW-DF2 too, in cells and meshes of their own, and each method has one cutoff for them and the slab. Atoms count as bonded within 1.22 times the sum of their covalent radii plus 0.1 Å, and hollows of different stacking aren't told apart.", "search": "The learned potential PET-MAD began 18 scans and 40 guesses with the bonds half made, and refined the lowest, which it also tried at 24 other places. Another learned potential climbed from 32 copies of the lowest tops. DFT tried 3 of the lowest paths, and a lower one may exist. Moves between sites and conformers are taken to be faster than the step. One calculator jumped between all these structures, which is the likely cause of any warning on its trajectory's energy.", "known_errors": ["Against 15 barriers of small molecules on Ru, Rh, Ir and NiAl, derived from measurements (three are those of functionals that match molecular beams, one of them RPBE), the mean absolute error was 0.41 eV (46% of the mean size) in rev-vdW-DF2, 0.50 (55%) in r²SCAN+rVV10, 0.35 (39%) in optB88-vdW and 0.16 (18%) in RPBE. On average rev-vdW-DF2 put the 7 from the gas 0.56 eV (77%) too low, the 5 splittings on the surface 0.29 eV (31%) too low and the 3 recombinations 0.28 eV (22%) too high. In rev-vdW-DF2, 29 differences between them of over 0.2 eV (0.87 on average) were 58% off, and 86% had the right sign. So rev-vdW-DF2 missed our pass mark (0.2 eV and 25%, with differences under 50% off and 85% right in sign). RPBE met it. Trends between faces are barely tested. No measured case had a halogen, a precursor or a large ligand, or was on Mo or a silicide.", "In all 26 whole reactions that were checked against tabulated enthalpies (of metal halides, carbonyls and RuO₄), all four methods put the way from the gaseous precursor to the film too far uphill, by a mean 1.6 to 1.9 eV a molecule (47% to 57% of the mean size). Their spread doesn't show this error, and how it's shared among the steps is unknown.", "A random 162 steps were searched again on PET-MAD alone, about three times as hard and from another seed. In rev-vdW-DF2 its top was over 0.1 eV lower (about 14% of a typical barrier) in 24, and that much higher in 11. Only 10 of the lower ones were converged saddles that lead to the products, and those were at most 0.5 eV lower.", "As a test of the program alone, VASP made r²SCAN+rVV10 single points on the same structures for 1099 steps of smaller fragments without spin. Its barriers differed from our DFT code's by a mean 0.004 eV (0.6% of their mean size), and by at most 0.03."], "outcome": "The top is a saddle that was converged on DFT's forces, with a negative curvature along its mode. DFT relaxations from its two sides gave the structures before and after it. Those could stop at 0.05 eV/Å, so either may be a shelf and no true minimum.", "top_above_the_reactants_eV": {"rev-vdW-DF2": 0.3, "r²SCAN+rVV10": 0.32, "optB88-vdW": 0.36, "RPBE": 0.31, "range": "0.06 eV, 19% of their mean size (0.06 eV without RPBE)"}, "top_above_the_free_molecule_eV": {"rev-vdW-DF2": -4.13, "r²SCAN+rVV10": -4.85, "optB88-vdW": -3.8, "RPBE": -1.17, "range": "3.68 eV, 106% of their mean size (1.05 eV without RPBE)", "signs": "agree"}, "reaction_energy_eV": {"rev-vdW-DF2": -0.53, "r²SCAN+rVV10": -0.51, "optB88-vdW": -0.48, "RPBE": -0.52, "range": "0.05 eV, 10% of their mean size (0.05 eV without RPBE)", "signs": "agree"}, "rates": {"about": "By transition-state theory, at kT/h over the highest in free energy of the top and the two sides, with no tunnelling, diffusion or count of equivalent paths. Where two fragments meet, a constant is per site, and is to be multiplied by both coverages. The adsorbate's atoms vibrate harmonically on a rigid slab, with imaginary modes and those under 50 cm⁻¹ raised to that, which understates the entropy of what is loosely bound.", "°C": [200, 300, 400], "forward": {"rev-vdW-DF2_zero_point_change_to_the_top_eV": -0.15, "rev-vdW-DF2_prefactor_over_the_top_at_300_°C_per_s": "1.0e+13", "log10_rate_constant_per_s": {"rev-vdW-DF2": [11.2, 11.6, 11.9], "r²SCAN+rVV10": [11.1, 11.5, 11.8], "optB88-vdW": [10.7, 11.1, 11.5], "RPBE": [11.2, 11.6, 11.9], "range": [0.5, 0.5, 0.4], "range_without_RPBE": [0.5, 0.5, 0.4]}}, "backward": {"rev-vdW-DF2_zero_point_change_to_the_top_eV": 0.05, "rev-vdW-DF2_prefactor_over_the_top_at_300_°C_per_s": "1.1e+12", "log10_rate_constant_per_s": {"rev-vdW-DF2": [2.6, 4.3, 5.4], "r²SCAN+rVV10": [2.7, 4.4, 5.5], "optB88-vdW": [2.6, 4.3, 5.4], "RPBE": [2.7, 4.3, 5.4], "range": [0.1, 0.1, 0.1], "range_without_RPBE": [0.1, 0.1, 0.1]}}, "from_the_gas": {"about": "Of an ideal gas that is trapped at every collision, and then either leaves or takes this step, on 15 sites a nm².", "collisions_per_site_and_s_at_10_Pa": [4900.0, 4500.0, 4100.0], "log10_chance_per_collision": {"rev-vdW-DF2": [0.0, 0.0, 0.0], "r²SCAN+rVV10": [0.0, 0.0, 0.0], "optB88-vdW": [0.0, 0.0, 0.0], "RPBE": [0.0, 0.0, 0.0], "range": [0.0, 0.0, 0.0], "range_without_RPBE": [0.0, 0.0, 0.0]}}}, "in_rev-vdW-DF2": {"apart": {"Ru(dmbd)(CO)3*": "Ru to 4 Ru; C to 2 Ru (×2); H to 1 Ru (×2); C to 1 Ru (×2); O to 2 Ru", "Ru(CH3C(CH)C(CH2)CH3)(CO)3*": "Ru to 4 Ru; C to 2 Ru (×2); H to 1 Ru; C to 1 Ru (×4); O to 2 Ru", "H*": "H to 3 Ru"}, "along_the_path": {"before": {"eV_against_the_top_on_the_structures_mesh": -0.3, "parting_C2–H4_Å": 1.15, "bonded": "Ru to 4 Ru; C to 2 Ru (×2); H to 1 Ru (×2); C to 1 Ru (×2); O to 2 Ru"}, "top": {"eV_against_the_top_on_the_structures_mesh": 0.0, "parting_C2–H4_Å": 1.55, "bonded": "Ru to 4 Ru; C to 3 Ru; H to 1 Ru (×2); C to 1 Ru (×2); C to 2 Ru; O to 2 Ru"}, "after": {"eV_against_the_top_on_the_structures_mesh": -0.59, "parting_C2–H4_Å": 3.21, "bonded": "Ru to 4 Ru; C to 3 Ru; H to 2 Ru; C to 1 Ru (×2); H to 1 Ru; C to 2 Ru; O to 2 Ru"}}, "at_the_top": {"bonds_to_the_slab_Å": {"Ru1–Ru(s)": [2.72, 2.73, 2.83, 2.84], "C2–Ru(s)": [2.11, 2.14, 2.41], "H4–Ru(s)": [1.7], "C5–Ru(s)": [2.31], "H9–Ru(s)": [2.0], "C20–Ru(s)": [1.98], "C22–Ru(s)": [2.02, 2.05], "O23–Ru(s)": [2.23, 2.24]}, "own_bonds_Å": {"C2–C5": 1.46, "C5–C6": 1.51, "Ru1–C10": 2.26, "C5–C10": 1.47, "Ru1–C11": 2.18, "C10–C11": 1.43, "C10–C14": 1.51, "Ru1–C18": 1.88, "C18–O19": 1.16, "Ru1–C20": 2.19, "C20–O21": 1.19, "Ru1–C22": 2.07, "C22–O23": 1.31}, "bader_charge_e": -1.23, "bader_charges_e": {"Ru1": 0.57, "C2": -0.34, "C5": -0.06, "C6": -0.02, "C10": -0.07, "C11": -0.12, "C14": 0.04, "C18": 0.93, "O19": -1.11, "C20": 0.69, "O21": -1.12, "C22": 0.26, "O23": -1.04}, "work_function_eV": {"clean": 5.2, "with_it": 4.83}, "d_band_centre_of_the_bonded_atoms_when_clean_eV": -1.38, "largest_move_of_a_slab_atom_Å": 0.14, "wavenumbers_cm-1": "935i 44 58 65 82 110 130 134 143 169 193 200 225 247 249 265 287 309 331 369 391 394 403 411 426 433 445 462 467 481 487 512 556 575 587 711 777 864 901 921 932 979 992 1015 1047 1136 1152 1196 1286 1304 1325 1368 1374 1431 1448 1461 1490 1701 1716 1963 2561 2662 2910 2919 3002 3006 3013 3039 3094", "structure_Å": "Ru1 0.00 0.00 1.92; C2 -3.56 0.69 1.44; H3 -3.48 1.75 1.80; H4 -5.11 0.62 1.40; C5 -2.89 -0.29 2.29; C6 -3.57 -1.61 2.56; H7 -2.88 -2.46 2.60; H8 -4.11 -1.58 3.53; H9 -4.44 -1.79 1.86; C10 -1.83 0.09 3.24; C11 -1.17 1.36 3.16; H12 -0.64 1.71 4.04; H13 -1.58 2.16 2.54; C14 -1.72 -0.69 4.54; H15 -0.87 -0.33 5.13; H16 -2.64 -0.55 5.14; H17 -1.59 -1.77 4.38; C18 1.21 -0.31 3.31; O19 1.99 -0.47 4.15; C20 -0.07 -2.19 1.81; O21 -0.11 -3.01 2.68; C22 1.18 1.55 1.21; O23 2.02 2.49 1.55; Ru(s) -0.12 -1.93 -0.15; Ru(s) 1.62 0.19 -0.26; Ru(s) -0.42 1.91 0.03; Ru(s) -2.17 -0.22 0.10; Ru(s) -3.01 2.29 -0.27; Ru(s) -4.77 0.18 -0.21; Ru(s) -3.92 -2.35 0.01; Ru(s) 3.34 2.26 -0.23; Ru(s) 1.29 4.01 0.08"}}, "notes": ["Whatever has over nine atoms other than H is in a wider cell than the rest. Each energy is taken against its own cell's clean slab."], "doubts": ["Some of these results are doubtful; see the notes after them."], "notes_on_the_results": {"doubts": ["On PET-MAD the molecule broke as it landed in 15 of 112 tries, so it probably also has a faster way to split than this one."]}, "run_times": ["a search for a fragment's poses with the learned potential PET-MAD (119 atoms): 2,431 s on 16 vCPUs (AMD EPYC).", "a search for a step's saddles with the learned potential PET-MAD (119 atoms): 1,028 s on 16 vCPUs (AMD EPYC).", "rev-vdW-DF2 search for a saddle and its ends in our DFT code, with the learned potential PET-MAD choosing the steps, 2 runs (119 atoms): 1,168 to 2,723 s each on 16 vCPUs (AMD EPYC, Intel Xeon).", "rev-vdW-DF2 relaxation of a slab in our DFT code (96 atoms): 107 s on 16 vCPUs (Intel Xeon).", "rev-vdW-DF2 single point on a slab in our DFT code, with a search for lower electronic states, 3 runs (96 to 119 atoms): 45 to 669 s each on 16 vCPUs (AMD EPYC, Intel Xeon).", "r²SCAN+rVV10 single point on a slab in our DFT code, with a search for lower electronic states, 2 runs (96 to 119 atoms): 400 to 422 s each on 16 vCPUs (Intel Xeon).", "optB88-vdW single point on a slab in our DFT code, with a search for lower electronic states, 2 runs (96 to 119 atoms): 58 to 206 s each on 16 vCPUs (AMD EPYC, Intel Xeon).", "RPBE single point on a slab in our DFT code, with a search for lower electronic states, 2 runs (96 to 119 atoms): 39 to 80 s each on 16 vCPUs (AMD EPYC).", "searches for saddles and their ends with a learned potential, and not DFT (119 atoms): 23 s on one shared H100.", "rev-vdW-DF2 force constants of an adsorbate by finite differences in our DFT code, 4 runs (119 atoms): 1,017 to 1,546 s each on 16 vCPUs (AMD EPYC, Intel Xeon)."]}